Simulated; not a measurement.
{"formula": "Ta4W3Mo4", "space_group": "C2/m", "property": "orbital make-up of the electronic states", "method": {"name": "r²SCAN, with Löwdin's projections of the states", "program": "our DFT code", "known_error": "In our tests on 61 crystals, our DFT code and VASP agreed within 0.05 eV on a centre and 1 point on a share nine times in ten, but another choice of orbitals often changes a share by 10 to 60% of itself, and typically moves a centre by 0.1 eV, or by 0.3 for an early metal's d and 0.7 for a metal's p."}, "notes": ["Our DFT code projects the states on free atoms' orbitals, made orthogonal by Löwdin's method, and our own script averages over energy, so counts and shares are approximate.", "A shell's centre is the mean energy of the middle 80% of its filled states, over all its element's atoms, and its marks are the means around their 10% and 90% points. Its count includes its share of the bonds, so a formally empty shell has one too.", "Energies are from the Fermi level, and states are counted down to −17 eV. A shell may have gaps between its marks, so its centre is a mean and needn't be a level. Weight in a distant band can pull a mark far out, and the centre too.", "Densities of states are of both spins, and are converged to about 5%, except beside narrow peaks and in dips. Those at the Fermi level are averaged over about 0.1 eV, so beside a steep edge they take in its tail.", "The rest of the states lies in shells that aren't named, such as most elements' outer s, or in no orbital, as between the atoms. Most metals' empty p shells aren't projected on, so their neighbours' counts and shares take in part of that weight.", "These states are calculated without spin–orbit coupling, which would split Ta 5d and W 5d."], "structure": {"cell": {"a": 28.688, "b": 4.509, "c": 2.802, "beta": 93.48}, "sites": [["Ta", "4i", 0.0899, 0, 0.7177], ["Ta", "4i", 0.2733, 0, 0.1996], ["W", "2a", 0, 0, 0], ["W", "4i", 0.3647, 0, 0.898], ["Mo", "4i", 0.1806, 0, 0.4462], ["Mo", "4i", 0.455, 0, 0.6424]], "relaxed_in": "r²SCAN", "starting_structure": "a calculated one from the Alexandria database"}, "values": {"filled_shells": {"Ta 5d": {"electrons_per_atom": 4.0, "centre_eV": -2.22, "lower_mark_eV": -4.4, "upper_mark_eV": -0.5}, "W 5d": {"electrons_per_atom": 4.9, "centre_eV": -2.5, "lower_mark_eV": -4.4, "upper_mark_eV": -0.8}, "Mo 4d": {"electrons_per_atom": 5.2, "centre_eV": -2.44, "lower_mark_eV": -4.4, "upper_mark_eV": -0.8}}, "states_at_the_fermi_level_per_eV_per_atom": 0.44, "mean_states_per_eV_per_atom_in_ranges_from_the_fermi_level": {"−1.5 to 0 eV": 1.06, "−0.3 to 0 eV": 0.56, "0 to 0.3 eV": 0.41, "0 to 1.5 eV": 0.52}, "shares_at_the_fermi_level_percent": {"Ta 5d": 34, "Mo 4d": 26, "W 5d": 19, "the rest": 21}, "states_at_the_fermi_level_per_eV_per_atom_of_its_element": {"Ta 5d": 0.42, "W 5d": 0.3, "Mo 4d": 0.31}}, "ground_state": {"method": "r²SCAN", "program": "our DFT code", "energy_above_hull_meV_per_atom": 76, "magnetic_order": "none"}, "notes_on_the_results": {"notes": ["Within 1.5 eV of the Fermi level the density of states, per eV and atom and averaged over about 0.1 eV, is highest (1.43) at −1.25 eV. It stays above half of that from −2.88 to −0.33 eV, which reaches beyond those 1.5 eV. Within 1.5 eV of the Fermi level it is lowest (0.39) at +0.25 eV."]}, "run_times": {"this_property": ["Our DFT code, r²SCAN single point with density of states (11 atoms, 832 k-points, 5,175-point k-mesh for the density of states): 2.1 min on 16 vCPUs (AMD EPYC)."]}}